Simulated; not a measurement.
{"formula": "SrCaZnSb2", "space_group": "Cmc2_1", "property": "phonon spectrum", "method": {"name": "harmonic phonons by finite displacements in r²SCAN+rVV10", "program": "The DFT code for the forces and phonopy 4.13 for the interpolation, with our own scripts for the force constants and sums", "known_error": "In our tests of r²SCAN on insulators without moments, the highest optical frequency at Γ, without any longitudinal shift, was typically 1.3% from the measured one (91 crystals) and the entropy at 298 K 1.2% (62), with nine in ten within about 6 and 4%, but one soft polar mode was 30% too low."}, "notes": ["The force constants are from frozen waves at 6 distinct wavevectors, on a superlattice that is at least 9 Å across.", "The LO–TO splitting is from Born charges and ε∞ found by perturbation theory with r²SCAN.", "On a superlattice under 10 Å across the displacements may be off by 5% or more, since it has few of the long waves on which they rest.", "The sums over the modes are given whether or not the crystal survives to each temperature, and leave out anharmonicity and thermal expansion.", "An instability between the calculated wavevectors could be missed, as could a weak one to a uniform strain.", "The Debye temperature is that of a Debye spectrum with the same mean frequency, and can lie far from the usual one, which rests on the sound waves.", "The dispersion's lines are in the reciprocal axes of the conventional cell, and run from Γ up to the wave that doubles the primitive cell. A point with * is interpolated, which is least sure for the lowest branches, and can make a real mode imaginary. At ζ = 0 the longitudinal modes have their shift for that direction. On a superlattice under 10 Å across, a low mode with * can be off by half or more, as one was in our test of HfVGe.", "Wavevectors q are in the reciprocal axes of the conventional cell. After ≡ comes the shortest equivalent one.", "The values leave out spin–orbit coupling.", "The remaining notes are on the crystal's structure and ground state.", "With spin–orbit coupling a gap in r²SCAN+rVV10 is usually too narrow, so it needn't be nearer the real one than the gap without."], "caution": "The crystal's structure or ground state is in some doubt; see the notes after the results.", "values": {"has_imaginary_modes": false, "highest_frequency_cm-1": 243, "optical_frequencies_at_gamma_cm-1": [55, 64, 65, 66, 78, 84, 91, 95, 97, 102, 105, 118, 120, 128, 132, 133, 135, 140, 157, 159, 164, 178, 184, 186, 189, 204, 243], "frequencies_at_zone_boundary_cm-1": {"q = (1, 0, 0) ≡ (0, 1, 0)": [28, 44, 49, 55, 63, 70, 73, 74, 76, 83, 90, 93, 95, 97, 115, 118, 125, 135, 138, 142, 159, 159, 162, 164, 183, 184, 189, 195, 205, 240], "q = (0, 0, 1/2)": [39, 39, 50, 50, 55, 55, 77, 77, 92, 92, 94, 94, 110, 110, 111, 111, 126, 126, 136, 136, 151, 151, 162, 162, 188, 188, 195, 195, 222, 222], "q = (1, 0, 1/2) ≡ (0, 1, 1/2)": [43, 43, 60, 60, 73, 73, 78, 78, 81, 81, 90, 90, 99, 99, 117, 117, 119, 119, 143, 143, 155, 155, 161, 161, 187, 187, 195, 195, 220, 220], "q = (1/2, 1/2, 1/2)": [47, 47, 70, 70, 73, 73, 81, 81, 90, 90, 98, 98, 113, 113, 123, 123, 130, 130, 139, 139, 146, 146, 151, 151, 188, 188, 203, 203, 205, 205], "q = (1/2, 1/2, 0)": [56, 58, 60, 72, 75, 75, 81, 81, 83, 86, 102, 102, 105, 111, 116, 120, 128, 128, 136, 139, 144, 151, 152, 159, 167, 173, 199, 200, 221, 227]}, "dispersion_cm-1": {"(ζ, 0, 0)": {"ζ = 0": [0, 0, 0, 55, 64, 65, 66, 78, 83, 91, 95, 97, 103, 105, 118, 120, 128, 132, 133, 135, 140, 157, 159, 178, 181, 184, 186, 189, 221, 243], "ζ = 1/2*": [58, 58, 63, 63, 74, 75, 80, 84, 86, 91, 97, 101, 105, 112, 116, 122, 127, 128, 135, 139, 146, 150, 153, 159, 167, 173, 199, 200, 221, 227], "ζ = 1": [28, 44, 49, 55, 63, 70, 73, 74, 76, 83, 90, 93, 95, 97, 115, 118, 125, 135, 138, 142, 159, 159, 162, 164, 183, 184, 189, 195, 205, 240]}, "(0, ζ, 0)": {"ζ = 0": [0, 0, 0, 55, 64, 65, 67, 78, 84, 91, 95, 97, 102, 105, 118, 121, 128, 133, 134, 140, 148, 159, 163, 170, 178, 184, 189, 196, 204, 243], "ζ = 1/2*": [18, 27, 37, 51, 65, 69, 70, 77, 79, 83, 95, 98, 100, 104, 109, 121, 127, 135, 136, 140, 154, 159, 163, 167, 181, 184, 189, 196, 205, 241], "ζ = 1": [28, 44, 49, 55, 63, 70, 73, 74, 76, 83, 90, 93, 95, 97, 115, 118, 125, 135, 138, 142, 159, 159, 162, 164, 183, 184, 189, 195, 205, 240]}, "(0, 0, ζ)": {"ζ = 0": [0, 0, 0, 58, 65, 66, 67, 81, 83, 91, 95, 97, 102, 106, 120, 120, 128, 132, 135, 135, 148, 157, 159, 163, 182, 184, 186, 201, 204, 243], "ζ = 1/4*": [21, 28, 35, 57, 62, 62, 65, 84, 85, 92, 95, 96, 104, 106, 118, 121, 123, 128, 136, 136, 148, 155, 161, 163, 185, 187, 188, 202, 207, 237], "ζ = 1/2": [39, 39, 50, 50, 55, 55, 77, 77, 92, 92, 94, 94, 110, 110, 111, 111, 126, 126, 136, 136, 151, 151, 162, 162, 188, 188, 195, 195, 222, 222]}}, "density_of_states": {"bin_width_cm-1": 20, "percent_of_modes": [0, 2, 8, 14, 14, 12, 15, 10, 6, 10, 5, 3, 0]}, "mean_frequency_cm-1": 122, "mean_frequency_by_element_cm-1": {"Sr": 97, "Ca": 178, "Zn": 121, "Sb": 108}, "debye_temperature_of_the_mean_frequency_K": 234, "widest_gap_cm-1": 0, "zero_point_energy_meV_per_atom": 22.7, "vibrational_free_energy_meV_per_atom": {"50 K": 22, "100 K": 16, "200 K": -10, "298 K": -47, "600 K": -205, "1000 K": -474}, "vibrational_entropy_J_per_K_mol_atoms": {"50 K": 6.0, "100 K": 16.6, "200 K": 31.5, "298 K": 41.0, "600 K": 58.1, "1000 K": 70.8}, "isochoric_heat_capacity_J_per_K_mol_atoms": {"50 K": 10.9, "100 K": 19.1, "200 K": 23.2, "298 K": 24.1, "600 K": 24.7, "1000 K": 24.9}, "isochoric_specific_heat_at_298_K_J_per_g_K": 0.276, "mean_on_site_force_constant_N_per_m": {"Sr": 54, "Ca": 80, "Zn": 64, "Sb": 95}, "rms_displacement_along_one_axis_at_298_K_Å": {"Sr": 0.123, "Ca": 0.104, "Zn": 0.116, "Sb": 0.098}, "rms_displacement_along_one_axis_at_0_K_Å": {"Sr": 0.048, "Ca": 0.052, "Zn": 0.05, "Sb": 0.039}, "rms_displacement_by_axis_at_298_K_Å": {"Sr": {"a": 0.105, "b": 0.1, "c": 0.155}, "Ca": {"a": 0.098, "b": 0.117, "c": 0.095}, "Zn": {"a": 0.102, "b": 0.118, "c": 0.126}, "Sb": {"a": 0.087, "b": 0.095, "c": 0.111}}}, "structure": {"cell": {"a": 4.585, "b": 17.621, "c": 7.234}, "sites": [["Sr", "4a", 0, 0.202, 0], ["Ca", "4a", 0, 0.0168, 0.282], ["Zn", "4a", 0, 0.41, 0.1233], ["Sb", "4a", 0, 0.1629, 0.5261], ["Sb", "4a", 0, 0.4365, 0.5027]], "relaxed_in": "r²SCAN+rVV10", "starting_structure": "a calculated one from the Open Quantum Materials Database"}, "ground_state": {"method": "r²SCAN+rVV10", "program": "dft", "energy_above_hull_meV_per_atom": 0, "magnetic_order": "none"}, "notes_on_the_results": {"notes": ["The optical frequencies at Γ are without the shift of the longitudinal modes, which takes none above the highest.", "The zone's boundary is listed only where a wave doubles the cell. The softest mode there has 65% of its kinetic energy on Sb, 22% on Zn and 11% on Ca, and moves the atoms mostly along c.", "The spectrum has no gap wider than 6 cm⁻¹.", "The remaining notes are on the crystal's structure and ground state.", "In r²SCAN+rVV10, a gap as narrow as this crystal's is often half the real one, or less."]}, "run_times": {"this_property": ["r²SCAN+rVV10 single point, 81 runs: from 21 s (10 atoms, 256 k-points) to 76 s (20 atoms, 128 k-points) on 16 vCPUs, summing to 62 min.", "r²SCAN DFPT permittivity and Born charges with their ground state (10 atoms, 160 k-points, 630-point k-mesh for the density and further k-points of its own for the field's response): 1.7 min on 16 vCPUs (AMD EPYC).", "phonopy, phonon spectrum and thermal properties from given force constants (10 atoms): 3 s on 4 vCPUs (AMD EPYC).", "phonopy, phonon density of states from given force constants (10 atoms): 2 s on 4 vCPUs (AMD EPYC).", "phonopy, phonon dispersion from given force constants (10 atoms): 2 s on 4 vCPUs (AMD EPYC).", "Together these used 17 vCPU-hours."]}}